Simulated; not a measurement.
{"formula": "Rb2CdU3S8", "space_group": "R3m", "property": "electric field gradients and quadrupole couplings", "method": {"name": "r²SCAN+rVV10", "program": "dft", "known_error": "In our tests on 74 crystals, none a known magnet or with a U, 83 quadrupole couplings lay typically 10% from the measured ones, but small ones can be far off, and in four salts with nearly degenerate d orbitals Fe's Mössbauer splittings were mostly 1.6 to 3 times too large."}, "notes": ["The gradients are for atoms at rest. Vzz is the tensor's principal value of largest size. A coupling is the size of eQVzz/h, for the isotope's tabulated quadrupole moment Q (Stone, IAEA, INDC(NDS)-0833, 2021). A site's number counts its element's sites in the structure's order.", "Spin–orbit coupling is left out, which can move the gradients at and beside U. In our tests it moved some heavy elements' by next to nothing, and Bi's in Bi₂Se₃ by over half.", "The gradients are those of the magnetic state, whose order, uneven filling of the orbitals or slight distortion can give a site a gradient or an asymmetry that the structure's symmetry forbids. Where it makes a site's atoms differ, the largest is given. An NQR line leaves out the hyperfine field of that order, which would split it.", "The remaining notes are on the crystal's structure and ground state.", "A partly filled 5f shell has several states in r²SCAN, and a calculation can end in one that is up to 0.1 eV per atom above the lowest, with another gap and another ranking of the magnetic orders.", "The ground state's moments on uranium are the spins alone, without the orbital moments that spin–orbit coupling brings. The real moments on uranium, and their order, may be quite different, or they may vanish.", "r²SCAN puts the filled 5f levels of uranium too high and the empty ones too low, so the real gap may be much wider than r²SCAN's.", "r²SCAN+rVV10 can choose the wrong magnetic order, or give one to a crystal that really has none."], "caution": "The crystal's structure or ground state is in some doubt; see the notes after the results.", "structure": {"cell": {"a": 7.997, "c": 24.281}, "sites": [["Rb", "3a", 0, 0, 0], ["Rb", "3a", 0, 0, 0.3499], ["Cd", "3a", 0, 0, 0.5105], ["U", "9b", 0.1653, 0.8347, 0.8315], ["S", "3a", 0, 0, 0.2215], ["S", "3a", 0, 0, 0.7722], ["S", "9b", 0.163, 0.837, 0.1064], ["S", "9b", 0.1728, 0.8272, 0.5602]], "relaxed_in": "r²SCAN+rVV10", "starting_structure": "a calculated one from the Alexandria database"}, "values": {"sites": {"Rb1": {"Vzz_1e21_V_per_m2": -4.78, "asymmetry": 0.0, "Vzz_axis": "along c", "isotope": "87Rb", "quadrupole_coupling_size_MHz": 15.4, "highest_NQR_line_MHz": 7.71}, "Rb2": {"Vzz_1e21_V_per_m2": -6.62, "asymmetry": 0.0, "Vzz_axis": "along c (towards a neighbouring S)", "isotope": "87Rb", "quadrupole_coupling_size_MHz": 21.4, "highest_NQR_line_MHz": 10.7}, "Cd": {"Vzz_1e21_V_per_m2": 3.9, "asymmetry": 0.0}, "U": {"Vzz_1e21_V_per_m2": null}, "S1": {"Vzz_1e21_V_per_m2": -0.67, "asymmetry": 0.0, "isotope": "33S", "quadrupole_coupling_size_MHz": 1.12, "highest_NQR_line_MHz": 0.559}, "S2": {"Vzz_1e21_V_per_m2": 0.119, "asymmetry": 0.0, "isotope": "33S", "quadrupole_coupling_size_MHz": 0.2, "highest_NQR_line_MHz": 0.1}, "S3": {"Vzz_1e21_V_per_m2": 3.06, "asymmetry": 0.05, "isotope": "33S", "quadrupole_coupling_size_MHz": 5.13, "highest_NQR_line_MHz": 2.57}, "S4": {"Vzz_1e21_V_per_m2": 3.86, "asymmetry": 0.1, "isotope": "33S", "quadrupole_coupling_size_MHz": 6.47, "highest_NQR_line_MHz": 3.24}}}, "ground_state": {"method": "r²SCAN+rVV10", "program": "dft", "energy_above_hull_meV_per_atom": 51, "magnetic_order": "ferromagnetic", "kind_of_order_is_decided_in_this_method": false}, "notes_on_the_results": {"notes": ["In 10²¹ V/m², Vzz comes out as −15.7 (asymmetry 0.65) at U. That isn't given as a value, since the f shell may be partly filled, and this calculation can't be relied on for which of its orbitals are filled.", "The remaining notes are on the crystal's structure and ground state.", "The magnetic order is undecided, since the lowest states are too close to rank with confidence."]}, "run_times": {"this_property": ["r²SCAN+rVV10 single point with electric field gradients (14 atoms, 98 k-points, spin-polarised): 2.2 min on 16 vCPUs (Intel Xeon)."]}}